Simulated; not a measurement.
{"defect": "interstitial O", "place": "4.1 Å from the electrode's outer plane at interface 1, in the monoclinic HfO₂", "stack": "monoclinic HfO₂(010) between TiN(001) electrodes", "series": ["Interstitial O, in a stack of monoclinic HfO₂(010) between TiN(001) electrodes, by its depth"], "model": "The clean cell has 288 atoms and an area of 107 Å², with sides of 10.6 and 10.7 Å. It repeats the electrode and the oxide with no vacuum, so it's a shorted capacitor with two interfaces, whose outer planes of metal are 21.5 Å apart. The electrode is 5 atomic planes of rock-salt TiN(001). It's strained by +2.5% and −3.0% in the plane, to fit the oxide, which has r²SCAN's lattice. The oxide has its exact formula, with no further oxygen for the electrode. From interface 1 to 2, its planes of 8 cations have 12, 12, 16, 16, 16, 16, 13 and 11 O atoms before, between and after them. The electrode has drawn O outwards, so that the oxide's outer layers are rebuilt and have O vacancies of their own. The learned potential PET-MAD annealed its faces from 2200 K, with springs that kept the electrode whole and the layers from mixing. r²SCAN took the lowest of 3 such stacks, tried 14 local disturbances on it (none of the last round lowered it by over 0.06 eV), and relaxed its atoms and period. It is one model, and a real interface has many structures. ", "method": "Plane-wave PAW DFT, with waves that fade out about a cutoff of 510 eV and end at 561, a shifted 2×2×1 k-mesh and 0.2 eV of Gaussian smearing, extrapolated to none. The meta-GGA r²SCAN and the screened hybrid HSE06 each relaxed all the atoms, and the meta-GGA LAK is a single point on r²SCAN's structures. Each functional's last run had a search for lower electronic states, and a free spin unless a note says otherwise. A hybrid gives the oxide the widest gap of these, and is the least suited to the metal. The learned potential PET-MAD relaxed 39 starts at this site. r²SCAN relaxed 3 of the resulting forms, and then the lowest with its ions moved as for a higher and a lower charge. HSE06 began from r²SCAN's lowest, from any near rival of another charge, and with those moves if a level lay near the Fermi level. Before r²SCAN's lowest form was chosen, another learned potential relaxed 64 distortions of the best so far, and r²SCAN relaxed 2 of the new forms that it gave. The lattice is the clean stack's. Every formation energy includes r²SCAN's step to a 4×4×1 mesh, which is +0.03 eV. The oxide's band edges are its bulk's in the same functional, lined up by the potential at its inner atoms. The cell is neutral, so any charge on the defect comes from the electrodes, whose Fermi level sets it. Every value is for this cell's 9.4 × 10¹³ defects per cm², with no correction to a lone defect. Inside the oxide that density favours smaller charges, lowers a positive defect's levels and raises a negative one's. No value has vibrations or temperature.", "known_errors": "Against 10 measured barriers for electrons, in stacks with stoichiometric interfaces, HSE06 was 1.34 eV off on average (42% of their size), mostly too low. That failed our check, as it did no better between like cases than predicting no change. Against 8 measured barriers for electrons, in stacks with oxidised interfaces, HSE06 was 0.80 eV off on average (25% of their size), mostly too low. That failed our check, as it did no better between like cases than predicting no change. A defect's shift of the barrier had the measured sign in 9 of 9 cases in HSE06, as a median over sites, though 7 of those medians were under 0.1 eV. No formation energy or size of a shift was checked. Where this model's barriers differ from a real gate's, a defect inside the oxide can take another charge there, and its energy differs by about its charge times that. In r²SCAN, doubling the cell's area (at one k-point) lowered the formation energies of charged defects inside the oxide by 0.07 to 0.21 eV in HfO₂ (four cases, averaging 3.5% of their mean size) and by 0.4 to 0.5 eV in SiO₂ (three, 23%). It moved two in amorphous Al₂O₃ by −0.1 and +0.7 eV, the second of which had rebuilt the small cell's glass, and two at an interface by up to 0.06 eV. A harder search, from other random starts, agreed within 0.02 eV in 22 of 23 sampled cases, and lowered one O vacancy in a glass by 1.4 eV (23%). Both used only PET-MAD. Further starts from another learned potential lowered 5 of 50 cases by over 0.1 eV, by a median of 0.4 eV (19%) and up to 4.8, and the method says whether this case had those. No search annealed, so a lower form can still be missed, above all in a glass.", "notes": ["In r²SCAN Hf131 has left its site, 2.3 Å from the electrode's outer plane at interface 1, for a place 2.7 Å away and 2.6 Å from the electrode's outer plane at interface 1. So the values are of the defect together with that rearrangement.", "The clean oxide has filled states of its own in its gap, 0.6 eV under the Fermi level in r²SCAN.", "Only places within 3 to 4 Å of one void were tried."], "conventions": "A formation energy exchanges atoms with O₂ molecules. Edges and peaks count from the Fermi level, and the near atoms' places from the defect, with z rising through the oxide from interface 1 to 2. The barrier runs from the Fermi level to the oxide's conduction edge, and HSE06's is for its own relaxed stack. The bands' shift fades towards a far electrode because the two are shorted. The barrier's shift follows that of the bands back to the nearer interface, and a positive one raises the electrode's effective work function. A peak is one in the density of Kohn–Sham states on the oxide's atoms near the defect, between −5 and +2.8 eV, and isn't a charge transition level. An orbital of both spins that lay wholly on those atoms would count as two states.", "agreement_of_the_functionals": {"formation_energy": "the same sign in all, with a spread of 0.78 eV, or 12% of its mean size", "shift_of_the_barrier": "the same sign in all, with a spread of 0.04 eV, or 6% of its mean size"}, "relaxed_structure": {"HSE06": {"bonds_angstrom": {"O289": {"Hf155": 1.92, "Hf131": 1.96}}, "new_bonds_between_host_atoms_angstrom": {"N109–Hf131": 2.53, "O123–Hf131": 2.09, "O128–Hf131": 2.48, "Hf131–O151": 2.24, "Hf135–O148": 2.82}, "broken_bonds_angstrom": {"N99–Hf131": 3.99, "O121–Hf131": 5.09, "O127–Hf131": 4.61, "Hf131–O148": 3.44}, "largest_move_of_a_host_atom_angstrom": {"within 5 Å": 2.72, "beyond": 0.35}, "near_atoms_angstrom": {"O289": [0.0, 0.0, 0.0], "Hf155": [-1.09, 1.04, 1.2], "Hf131": [-1.05, -0.7, -1.51], "O151": [-2.48, -0.39, 0.19], "O139": [0.76, -1.33, -2.16], "O123": [-1.43, 1.3, -1.98], "O145": [-0.01, 2.76, 0.35], "O152": [2.73, -0.52, 0.3], "O163": [-1.33, -0.63, 2.49], "O148": [0.86, -2.82, 0.41], "O167": [0.14, 1.89, 2.74], "O141": [-2.55, 2.26, 0.24], "O175": [1.38, 3.11], "Hf160": [2.31, -1.99, 1.7], "Hf135": [2.7, -1.7, -1.42], "O124": [3.0, 0.32, -2.16], "O142": [2.95, 2.3, 0.21]}}, "r²SCAN": {"bonds_angstrom": {"O289": {"Hf155": 1.92, "Hf131": 1.97}}, "new_bonds_between_host_atoms_angstrom": {"N109–Hf131": 2.54, "O123–Hf131": 2.09, "O128–Hf131": 2.48, "Hf131–O151": 2.23, "Hf135–O148": 2.78}, "broken_bonds_angstrom": {"N99–Hf131": 4.0, "O121–Hf131": 5.07, "O127–Hf131": 4.6, "Hf131–O148": 3.41}, "largest_move_of_a_host_atom_angstrom": {"within 5 Å": 2.71, "beyond": 0.38}}}, "other_minima_without_the_electronic_search": {"HSE06": [{"eV_higher": 0.21, "bonded_to": "two Hf"}, {"eV_higher": 0.62, "bonded_to": "two Hf", "spin_in_the_oxide_muB": 0.9}], "r²SCAN": [{"eV_higher": 0.22, "bonded_to": "two Hf"}, {"eV_higher": 0.33, "bonded_to": "two Hf"}, {"eV_higher": 0.64, "bonded_to": "two Hf", "spin_in_the_oxide_muB": 0.9}]}, "electrons": {"HSE06": {"oxide_edges_nearest_the_defect_in_the_clean_stack_eV": {"valence": -4.62}, "those_edges_as_the_layer_of_defects_shifts_them_eV": {"valence": -4.16, "conduction": 1.52}, "peaks_that_it_adds_in_that_gap": [{"eV": -3.96, "state": "filled", "states_on_the_near_atoms": 2.8, "mostly_on": ["O289", "O152", "O148"]}], "bader_electrons_gained_by_the_electrode": -0.9, "bader_charges": {"O289": -1.26, "Hf155": 2.73, "Hf131": 2.7}, "their_changes_from_the_clean_stack": {"Hf155": -0.01, "Hf131": 0.13}, "spin_on_the_near_atoms_muB": 0.0, "shift_of_the_oxide's_bands_eV_by_distance_from_that_interface": {"6 Å": 0.47, "9 Å": 0.46, "12 Å": 0.36, "14 Å": 0.25, "17 Å": 0.16}}, "LAK": {"oxide_edges_nearest_the_defect_in_the_clean_stack_eV": {"valence": -3.97}, "those_edges_as_the_layer_of_defects_shifts_them_eV": {"valence": -3.5, "conduction": 1.31}, "peaks_that_it_adds_in_that_gap": [{"eV": -3.22, "state": "filled", "states_on_the_near_atoms": 2.8, "mostly_on": ["O289", "O152", "O148", "O139"]}], "bader_electrons_gained_by_the_electrode": -0.89, "bader_charges": {"O289": -1.26, "Hf155": 2.74, "Hf131": 2.7}, "their_changes_from_the_clean_stack": {"Hf155": 0.0, "Hf131": 0.12}, "spin_on_the_near_atoms_muB": 0.0, "shift_of_the_oxide's_bands_eV_by_distance_from_that_interface": {"6 Å": 0.48, "9 Å": 0.47, "12 Å": 0.37, "14 Å": 0.27, "17 Å": 0.17}}, "r²SCAN": {"oxide_edges_nearest_the_defect_in_the_clean_stack_eV": {"valence": -3.81}, "those_edges_as_the_layer_of_defects_shifts_them_eV": {"valence": -3.35, "conduction": 1.23}, "peaks_that_it_adds_in_that_gap": [{"eV": -3.11, "state": "filled", "states_on_the_near_atoms": 2.8, "mostly_on": ["O289", "O152", "O148"]}], "bader_electrons_gained_by_the_electrode": -0.84, "bader_charges": {"O289": -1.23, "Hf155": 2.69, "Hf131": 2.65}, "their_changes_from_the_clean_stack": {"Hf155": -0.01, "Hf131": 0.13}, "spin_on_the_near_atoms_muB": 0.0, "shift_of_the_oxide's_bands_eV_by_distance_from_that_interface": {"6 Å": 0.45, "9 Å": 0.45, "12 Å": 0.35, "14 Å": 0.25, "17 Å": 0.16}}}, "run_times": ["search of the defect's forms with the learned potential PET-MAD (289 atoms): 687 s on 16 vCPUs (AMD EPYC).", "relaxation with r²SCAN, 2 runs (288 atoms): 193 to 1,044 s each on 16 vCPUs (AMD EPYC, Intel Xeon 6975P-C).", "single point with r²SCAN, 6 runs (288 to 289 atoms): 371 to 3,122 s each on 32 vCPUs (AMD EPYC, AMD EPYC 9755).", "relaxation with r²SCAN, 7 runs (289 atoms): 516 to 1,280 s each on 32 vCPUs (AMD EPYC, AMD EPYC 9755, Intel Xeon).", "relaxations with a learned potential, and not DFT (289 atoms): 7 s on one shared H100.", "single point with HSE06, 2 runs (288 atoms): 215 to 234 s each on one H200.", "relaxation with HSE06 (288 atoms): 38 s on one H200.", "relaxation with HSE06, 4 runs (288 to 289 atoms): 55 to 71 s each on one H100.", "single point with HSE06, 2 runs (289 atoms): 252 to 265 s each on one H100.", "single point with LAK, 4 runs (288 to 289 atoms): 1,003 to 2,778 s each on 32 vCPUs (AMD EPYC 9755, Intel Xeon)."]}